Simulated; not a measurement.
{"molecule": "Rh(C2H4)", "what": "The cross section and rate for the ionisation of (ethylene)rhodium by electrons, with its polarisability, in the gas", "formula": "C2H4Rh", "ligands": {"C2H4": "ethylene"}, "about": "Each species is calculated as one molecule in vacuum, in its lowest form found. Molecules are chosen to fill series, and some have never been made.", "series": ["The ions of M(C2H4), in the gas", "The ions of RhL (L neutral), in the gas"], "method": {"structure": "The lowest form found of the neutral, a doublet, from starts that the learned potential OrbMol-v2 proposed. It was relaxed in ωB97X-D3(BJ), in PySCF.", "cross_section": "The binary-encounter-Bethe (BEB) model of Kim and Rudd (Phys. Rev. A 50, 3954), a formula with no fitted constant, on the binding and kinetic energies of Hartree–Fock orbitals from PySCF 2.15.1. Those are in def2-TZVP. The level with the largest share (99%) of the orbital that ωB97X-D3(BJ)'s ion lacks is moved to ωB97M-V's vertical ionisation energy, as is any that lies above that, and the others keep Hartree–Fock's energies, which are often too deep. The rates depend strongly on those levels, so they're rougher than the peak. It's the total over all the ions that a collision gives, but leaves out excitation followed by autoionisation. Orbitals of like energies are listed together. Atoms beyond Ne have that basis uncontracted, and SBKJC core potentials, after Huo and Kim (Chem. Phys. Lett. 319, 576). Ionisation from those cores is left out.", "on_G₀W₀'s_levels": "The same sum, on ωB97X-D3(BJ)'s orbitals in that basis, with their binding energies from PySCF's G₀W₀ (density-fitted, by analytic continuation), and with no level moved. Each estimates a band of the photoelectron spectrum, without spin–orbit coupling, though beyond about 20 eV a real band often breaks up into satellites. Levels that DFT puts deeper than 40 eV only keep DFT's energies, and are marked so. A level's make-up is Löwdin's, in the free atoms' orbitals. Each spin has levels of its own, which only roughly stand for the ion's multiplets.", "dipole_and_polarisability": "ωB97M-V without its VV10 term, in PySCF, with all electrons in x2c-TZVPPall and diffuse functions. The polarisability is the electronic part alone, from the dipole in small static fields."}, "checks_against_measurements": ["On 1 measured peak cross section of a transition metal's compound, BEB on Hartree–Fock's levels is off by 0.30 Å² (2.0%), but that is too few to judge. BEB on G₀W₀'s levels is off by 9.7%.", "The rates, and the cross sections away from the peak, aren't checked.", "On 23 measured first photoelectron bands of transition metals' compounds (mostly closed shells), G₀W₀ is off by a mean of 0.25 eV (2.6%) and at most 0.7 eV, which passes the limit of 5% that was set beforehand. Their deeper levels aren't checked.", "On 16 measured polarisabilities (of hydrides, halides, three metallocenes and OsO4), ωB97M-V is off by a mean of 0.31 Å³ (3.6%), which passes the limit of 6% that was set beforehand, as do its trends. It had no case like this one, so this counts as unchecked."], "vertical_ionisation_energy_eV": {"ωB97M-V": 7.21, "PBE0-D3(BJ)": 7.19, "r²SCAN-D4": 7.21, "B2GP-PLYP-D3(BJ)": 7.32, "CCSD(T)": 7.29}, "Hartree–Fock_orbitals_[binding_eV,kinetic_eV,electrons]": [[7.9, 45.0, 1], [8.2, 38.4, 1], [8.6, 65.4, 1], [9.4, 72.6, 1, "moved to the ionisation energy"], [9.7, 72.3, 1], [10.3, 63.6, 1], [10.3, 72.5, 1], [10.6, 70.2, 2], [11.3, 34.1, 1], [11.7, 65.5, 1], [13.2, 29.2, 2], [15.4, 34.6, 2], [16.6, 25.6, 2], [20.8, 33.4, 1], [21.4, 34.0, 1], [27.1, 38.8, 2], [60.8, 64.7, 3], [63.8, 64.5, 3], [98.3, 43.1, 1], [100.8, 42.9, 1], [304.7, 435.9, 4]], "BEB_cross_section_Å²": {"8 eV": 0.0657, "10 eV": 0.675, "12 eV": 1.64, "15 eV": 3.32, "20 eV": 5.93, "30 eV": 9.37, "50 eV": 12.0, "70 eV": 12.5, "100 eV": 12.1, "200 eV": 9.7, "500 eV": 5.77, "1000 eV": 3.52}, "its_peak": {"eV": 72, "Å²": 12.5}, "BEB_rate_coefficient_for_Maxwellian_electrons_m³_per_s": {"kT = 2 eV": {"value": 8.6e-16, "with_the_methods'_highest_and_lowest_ionisation_energies": [8.5e-16, 8.7e-16]}, "kT = 3 eV": {"value": 5e-15, "with_the_methods'_highest_and_lowest_ionisation_energies": [4.9e-15, 5e-15]}, "kT = 5 eV": {"value": 2.4e-14, "with_the_methods'_highest_and_lowest_ionisation_energies": [2.4e-14, 2.4e-14]}, "kT = 10 eV": {"value": 1e-13, "with_the_methods'_highest_and_lowest_ionisation_energies": [1e-13, 1e-13]}}, "on_G₀W₀'s_levels": {"G₀W₀_levels_[binding_eV,kinetic_eV,electrons,make-up]": [[7.0, 69.2, 1, "94% Rh 4d"], [7.1, 71.2, 1, "98% Rh 4d"], [7.4, 63.5, 1, "80% Rh 4d"], [7.8, 71.1, 2, "96% Rh 4d"], [8.2, 61.0, 1, "77% Rh 4d"], [8.3, 57.5, 1, "71% Rh 4d, 26% C 2p"], [8.3, 71.2, 1, "95% Rh 4d"], [8.7, 59.9, 1, "75% Rh 4d, 22% C 2p"], [10.4, 33.3, 1, "85% C 2p"], [10.6, 41.5, 1, "70% C 2p, 24% Rh 4d"], [12.5, 28.9, 2, "50% C 2p, 46% H 1s"], [14.3, 34.3, 2, "64% C 2p, 24% H 1s"], [15.5, 25.7, 2, "64% C 2p, 28% H 1s"], [19.0, 34.8, 2, "36% C 2s, 35% H 1s"], [23.6, 39.7, 2, "62% C 2s, 22% H 1s"], [54.0, 65.0, 4, "100% Rh 4p", "DFT's"], [55.1, 64.9, 2, "100% Rh 4p", "DFT's"], [87.6, 43.7, 2, "98% Rh 4s", "DFT's"], [279.1, 435.5, 4, "99% C 1s", "DFT's"]], "BEB_cross_section_Å²": {"8 eV": 0.229, "10 eV": 1.44, "12 eV": 2.83, "15 eV": 4.89, "20 eV": 7.96, "30 eV": 11.8, "50 eV": 14.5, "70 eV": 15.0, "100 eV": 14.4, "200 eV": 11.4, "500 eV": 6.71, "1000 eV": 4.07}, "its_peak": {"eV": 68, "Å²": 15.0}, "BEB_rate_coefficient_for_Maxwellian_electrons_m³_per_s": {"kT = 2 eV": 1.5e-15, "kT = 3 eV": 7.9e-15, "kT = 5 eV": 3.5e-14, "kT = 10 eV": 1.3e-13}, "agreement": "Its first level, at 6.99 eV, is 3% below ωB97M-V's vertical ionisation energy. Its peak is 20% above that on Hartree–Fock's levels, and its rate at kT = 3 eV is 60% above theirs."}, "in_ωB97M-V": {"dipole_moment_D": 1.6, "mean_polarisability_Å³": 8.65}, "atoms_in_ωB97X-D3(BJ)_Å": "Rh 0.000 0.000 0.000; C 1.798 0.912 -0.441; C 0.986 1.783 0.328; H 1.921 1.085 -1.509; H 2.641 0.402 0.022; H 1.208 1.944 1.381; H 0.485 2.623 -0.149", "run_times": ["ωB97X-D3(BJ) relaxations of a neutral species, with its vibrations, and its single points in four functionals and with spin–orbit coupling, and its ions at that structure, its Hartree–Fock orbitals and its dipole in small fields, in PySCF (7 atoms): 1,003 s on 4 vCPUs (AMD EPYC).", "ωB97X-D3(BJ) single points of a neutral and its cation, with the neutral's Hartree–Fock orbitals and G0W0 levels, in PySCF (7 atoms): 62 s on 4 vCPUs (AMD EPYC)."]}